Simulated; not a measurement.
{"formula": "Mg2Hg", "space_group": "Pnma", "property": "orbital make-up of the electronic states", "method": {"name": "r²SCAN, with Löwdin's projections of the states", "program": "our DFT code", "known_error": "In our tests on 61 crystals, our DFT code and VASP agreed within 0.05 eV on a centre and 1 point on a share nine times in ten, but another choice of orbitals often changes a share by 10 to 60% of itself, and typically moves a centre by 0.1 eV, or by 0.3 for an early metal's d and 0.7 for a metal's p."}, "notes": ["Our DFT code projects the states on free atoms' orbitals, made orthogonal by Löwdin's method, and our own script averages over energy, so counts and shares are approximate.", "A shell's centre is the mean energy of the middle 80% of its filled states, over all its element's atoms, and its marks are the means around their 10% and 90% points. Its count includes its share of the bonds, so a formally empty shell has one too.", "Energies are from the Fermi level, and states are counted down to −17 eV. A shell may have gaps between its marks, so its centre is a mean and needn't be a level. Weight in a distant band can pull a mark far out, and the centre too.", "Densities of states are of both spins, and are converged to about 5%, except beside narrow peaks and in dips. Those at the Fermi level are averaged over about 0.1 eV, so beside a steep edge they take in its tail.", "These states are calculated without spin–orbit coupling, which would split Hg 5d."], "caution": "Some of these results are doubtful; see the notes after them.", "structure": {"cell": {"a": 6.181, "b": 4.605, "c": 8.812}, "sites": [["Mg", "4c", 0.0449, 0.25, 0.2088], ["Mg", "4c", 0.1765, 0.25, 0.5591], ["Hg", "4c", 0.2161, 0.25, 0.882]], "relaxed_in": "r²SCAN", "starting_structure": "a measured one from the Crystallography Open Database"}, "values": {"filled_shells": {"Hg 5d": {"electrons_per_atom": 9.9, "centre_eV": -8.14, "lower_mark_eV": -8.4, "upper_mark_eV": -7.9}}, "states_at_the_fermi_level_per_eV_per_atom": 0.34, "mean_states_per_eV_per_atom_in_ranges_from_the_fermi_level": {"−1.5 to 0 eV": 0.31, "−0.3 to 0 eV": 0.29, "0 to 0.3 eV": 0.37, "0 to 1.5 eV": 0.32}, "shares_at_the_fermi_level_percent": {"Hg 5d": 1, "the rest": 99}, "states_at_the_fermi_level_per_eV_per_atom_of_its_element": {"Hg 5d": 0.011}}, "ground_state": {"method": "r²SCAN", "program": "our DFT code", "energy_above_hull_meV_per_atom": 0, "magnetic_order": "none"}, "notes_on_the_results": {"notes": ["Within 1.5 eV of the Fermi level the density of states, per eV and atom and averaged over about 0.1 eV, is highest (0.38) at +0.15 eV. Within 1.5 eV of the Fermi level it is lowest (0.26) at −0.35 eV.", "The rest of the states lies in shells that aren't named, such as most elements' outer s, or in no orbital, as between the atoms. At the Fermi level it is so large that the named shells are a poor description. Most metals' empty p shells aren't projected on, so their neighbours' counts and shares take in part of that weight."]}, "run_times": {"this_property": ["Our DFT code, r²SCAN single point with density of states (12 atoms, 192 k-points, 1,232-point k-mesh for the density of states): 34 s on 16 vCPUs (AMD EPYC)."]}}